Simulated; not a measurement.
{"formula": "HfZr3Nb8", "space_group": "R3m", "property": "magnetic moments under pressure", "method": {"name": "r²SCAN, from cells of slightly less and more volume with the shape and atoms relaxed, at 0 K", "program": "dft", "known_error": "In our tests of r²SCAN on three strongly magnetic metals, the net moment's fall with pressure was within 12% of the measured one in two of them, but three times too small in YFe₂, and in 29 crystals whose d ln m/d ln V was 1 or more, another meta-GGA found no magnetic order in half, and typically differed by a factor of two in the rest."}, "notes": ["The values leave out spin–orbit coupling."], "caution": "The crystal's structure or ground state is in some doubt; see the notes after the results.", "values": {"log_moment_slope_with_log_volume": 7.94, "hydrostatic_bulk_modulus_GPa": 143}, "structure": {"cell": {"a": 5.544, "c": 27.147}, "sites": [["Hf", "3a", 0, 0, 0], ["Zr", "3a", 0, 0, 0.1248], ["Zr", "3a", 0, 0, 0.5001], ["Zr", "3a", 0, 0, 0.6254], ["Nb", "3a", 0, 0, 0.3128], ["Nb", "3a", 0, 0, 0.8123], ["Nb", "9b", 0.1664, 0.8336, 0.8964], ["Nb", "9b", 0.1669, 0.8331, 0.3954]], "relaxed_in": "r²SCAN", "starting_structure": "a calculated one from the Alexandria database"}, "ground_state": {"method": "r²SCAN", "program": "dft", "energy_above_hull_meV_per_atom": 63, "magnetic_order": "ferromagnetic", "kind_of_order_is_decided_in_this_method": false}, "notes_on_the_results": {"notes": ["With 2% less and more volume (steps of 0.02 in ln V), and the shape and atoms relaxed, in the same magnetic order, the pressure changes by +2.97 and −2.75 GPa, which is a bulk modulus of 143 GPa. Each 1% of volume changes a by 0.33% and c by 0.34%.", "The integral of the spin density's size, which is 0.16 μB per atom, changes by −16.24% when squeezed and by +15.52% when stretched, so d ln m/d ln V is 7.94. The net moment changes by −0.311 and +0.297 μB per formula unit.", "The remaining notes are on the crystal's structure and ground state.", "The magnetic order is undecided, since the lowest states are too close to rank with confidence. DFT often gives a metal weak moments that the real one lacks, so this one's may not be real."]}, "run_times": {"this_property": ["r²SCAN relaxation in a fixed cell, 7 runs (12 atoms, 392 k-points, spin-polarised): from 60 s (1 step) to 1.9 min (3 steps) on 16 vCPUs (Intel Xeon), summing to 11 min."]}}